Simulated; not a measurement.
{"formula": "Cd4TeSe2S", "space_group": "I-42m", "property": "spin–orbit splittings at the band edges", "method": {"name": "r²SCAN with spin–orbit coupling", "program": "dft", "known_error": "In our tests on 11 semiconductors with no atom heavier than tellurium, r²SCAN's split-off energies were typically 5% under the measured ones (in Carrier and Wei, arXiv:cond-mat/0403409), while its gaps are usually too narrow, and its spin splittings have had only one test against measurement (Sakano et al., arXiv:1205.3005)."}, "notes": ["The bands, and so the gap, were made self-consistent with spin–orbit coupling, with no atom moved.", "The remaining notes are on the crystal's structure and ground state.", "Without spin–orbit coupling, a narrow gap in r²SCAN+rVV10 of a compound of Sb, Te, Hg or Tl can be too wide as well as too narrow.", "With spin–orbit coupling a gap in r²SCAN+rVV10 is usually too narrow, so it needn't be nearer the real one than the gap without."], "structure": {"cell": {"a": 6.147, "c": 12.244}, "sites": [["Cd", "8i", 0.2318, 0.2318, 0.3734], ["Te", "2a", 0, 0, 0], ["Se", "4d", 0, 0.5, 0.25], ["S", "2b", 0, 0, 0.5]], "relaxed_in": "r²SCAN+rVV10", "starting_structure": "a calculated one from the Alexandria database"}, "values": {"r²SCAN_gap_without_the_coupling_eV": 1.13, "r²SCAN_gap_with_the_coupling_eV": 1.01, "valence_top_at": "Γ", "conduction_bottom_at": "Γ", "valence_split_off_energy_eV": 0.42, "valence_spin_splitting_meV": 0, "valence_spin_splitting_coefficient_α_eV_Å": "under 0.05", "conduction_spin_splitting_meV": 0, "conduction_spin_splitting_coefficient_α_eV_Å": "under 0.05"}, "ground_state": {"method": "r²SCAN+rVV10", "program": "dft", "energy_above_hull_meV_per_atom": 11, "magnetic_order": "none"}, "notes_on_the_results": {"notes": ["Without the coupling, the valence edge at Γ has three levels within 76 meV. With it, the second pair of levels there lies 62 meV lower than the first, and the third 460 meV lower. That fits one threefold level which the crystal field has split, with a split-off energy of 424 meV, though the levels' orbitals weren't examined.", "Without the coupling, the conduction edge isn't a threefold level that lies clear of the other bands, so it gets no split-off energy.", "Spins at the valence edge: the band's two branches lie within 1 meV of each other. Near Γ they have no splitting that is linear in k, or one with a coefficient under 0.05 eV Å.", "Spins at the conduction edge: the band's two branches lie within 1 meV of each other. Near Γ they have no splitting that is linear in k, or one with a coefficient under 0.05 eV Å."]}, "run_times": {"this_property": ["r²SCAN single point, 2 runs (8 atoms): 5 s (36 k-points) and 11 s (200 k-points) on 4 vCPUs (AMD EPYC).", "r²SCAN single point with band energies, 2 runs (8 atoms, 36 k-points): 6 s (bands at 3 k-points) and 19 s (bands at 49 k-points) on 4 vCPUs (AMD EPYC).", "r²SCAN+SOC single point with band energies (8 atoms, 36 k-points, with a search for the band edges): 60 s on 16 vCPUs (AMD EPYC).", "Together these used 19 vCPU-minutes."]}}